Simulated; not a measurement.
{"formula": "CsLi2TeI", "space_group": "I4mm", "property": "orbital make-up of the electronic states", "method": {"name": "r²SCAN+rVV10, with Löwdin's projections of the states", "program": "our DFT code", "known_error": "In our tests on 61 crystals, our DFT code and VASP agreed within 0.05 eV on a centre and 1 point on a share nine times in ten, but another choice of orbitals often changes a share by 10 to 60% of itself, and typically moves a centre by 0.1 eV, or by 0.3 for an early metal's d and 0.7 for a metal's p."}, "notes": ["Our DFT code projects the states on free atoms' orbitals, made orthogonal by Löwdin's method, and our own script averages over energy, so counts and shares are approximate.", "A shell's centre is the mean energy of the middle 80% of its filled states, over all its element's atoms, and its marks are the means around their 10% and 90% points. Its count includes its share of the bonds, so a formally empty shell has one too.", "Energies are from the valence-band top, and states are counted down to −17 eV. A shell may have gaps between its marks, so its centre is a mean and needn't be a level. Weight in a distant band can pull a mark far out, and the centre too.", "The shares of the highest filled and the lowest empty state are means over any states that are degenerate with them. Those within 0.3 eV can differ, since a flatter band nearby can outweigh that state.", "The empty d shell of Cs isn't projected on, so the other atoms' shares take in part of that weight.", "These states are calculated without spin–orbit coupling, which would split Cs 5p, I 5p and Te 5p.", "The remaining notes are on the crystal's structure and ground state.", "The gap in r²SCAN+rVV10 is typically 20 to 30% too narrow, by our tests.", "With spin–orbit coupling a gap in r²SCAN+rVV10 is usually too narrow, so it needn't be nearer the real one than the gap without."], "caution": "Some of these results are doubtful; see the notes after them.", "values": {"filled_shells": {"Cs 5p": {"electrons_per_atom": 6.0, "centre_eV": -8.15, "lower_mark_eV": -8.4, "upper_mark_eV": -8.0}, "Te 5s": {"electrons_per_atom": 1.8, "centre_eV": -9.19, "lower_mark_eV": -9.4, "upper_mark_eV": -8.2}, "Te 5p": {"electrons_per_atom": 5.4, "centre_eV": -0.57, "lower_mark_eV": -1.4, "upper_mark_eV": -0.1}, "I 5p": {"electrons_per_atom": 5.7, "centre_eV": -2.61, "lower_mark_eV": -3.0, "upper_mark_eV": -1.7}}, "shares_within_0.3_eV_of_the_valence_band_top_percent": {"Te 5p": 88, "I 5p": 6, "the rest": 5}, "shares_within_0.3_eV_of_the_conduction_band_bottom_percent": {"Te 5p": 2, "Te 5s": 1, "the rest": 97}, "shares_of_the_highest_filled_state_percent": {"Te 5p": 96, "I 5p": 1, "the rest": 3}, "shares_of_the_lowest_empty_state_percent": {"Te 5p": 2, "Te 5s": 1, "the rest": 97}}, "structure": {"cell": {"a": 4.654, "c": 15.233}, "sites": [["Cs", "2a", 0, 0, 0], ["Li", "4b", 0, 0.5, 0.2295], ["Te", "2a", 0, 0, 0.639], ["I", "2a", 0, 0, 0.3441]], "relaxed_in": "r²SCAN+rVV10", "starting_structure": "a calculated one from the Alexandria database"}, "ground_state": {"method": "r²SCAN+rVV10", "program": "our DFT code", "energy_above_hull_meV_per_atom": 55, "magnetic_order": "none"}, "notes_on_the_results": {"notes": ["The highest energy at which Cs 5p holds most of the states is −7.97 eV, and the next band begins 4.75 eV above that.", "The rest of the states lies in shells that aren't named, such as most elements' outer s, or in no orbital, as between the atoms. At the conduction-band bottom it is so large that the named shells are a poor description. Most metals' empty p shells aren't projected on, so their neighbours' counts and shares take in part of that weight."]}, "run_times": {"this_property": ["Our DFT code, r²SCAN+rVV10 single point with density of states (5 atoms, 6×6×6 k-mesh, 13×13×13 k-mesh for the density of states): 17 s on 16 vCPUs (Intel Xeon)."]}}